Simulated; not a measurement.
{"formula": "Sr3CaBr8", "space_group": "R-3m", "property": "orbital make-up of the electronic states", "method": {"name": "r²SCAN+rVV10, with Löwdin's projections of the states", "program": "our DFT code", "known_error": "In our tests on 61 crystals, our DFT code and VASP agreed within 0.05 eV on a centre and 1 point on a share nine times in ten, but another choice of orbitals often changes a share by 10 to 60% of itself, and typically moves a centre by 0.1 eV, or by 0.3 for an early metal's d and 0.7 for a metal's p."}, "notes": ["Our DFT code projects the states on free atoms' orbitals, made orthogonal by Löwdin's method, and our own script averages over energy, so counts and shares are approximate.", "A shell's centre is the mean energy of the middle 80% of its filled states, over all its element's atoms, and its marks are the means around their 10% and 90% points. Its count includes its share of the bonds, so a formally empty shell has one too.", "Energies are from the valence-band top, and states are counted down to −17 eV. A shell may have gaps between its marks, so its centre is a mean and needn't be a level. Weight in a distant band can pull a mark far out, and the centre too.", "The shares of the highest filled and the lowest empty state are means over any states that are degenerate with them. Those within 0.3 eV can differ, since a flatter band nearby can outweigh that state.", "The rest of the states lies in shells that aren't named, such as most elements' outer s, or in no orbital, as between the atoms. At the lowest empty state it is so large that the named shells are a poor description. Most metals' empty p shells aren't projected on, so their neighbours' counts and shares take in part of that weight.", "The empty d shells of Sr and Ca are projected on for the shares, and not for the counts.", "The d shells of Sr and Ca are wide enough to take in part of the neighbours' states, so their weight in the filled states can be too high.", "These states are calculated without spin–orbit coupling, which would split Br 4p.", "The remaining notes are on the crystal's structure and ground state.", "The gap of a halide in r²SCAN+rVV10 is typically 25 to 35% too narrow, by our tests."], "values": {"filled_shells": {"Br 4p": {"electrons_per_atom": 5.8, "centre_eV": -1.26, "lower_mark_eV": -2.1, "upper_mark_eV": -0.5}}, "shares_within_0.3_eV_of_the_valence_band_top_percent": {"Br 4p": 98, "Sr 4d": 1, "the rest": 1}, "shares_within_0.3_eV_of_the_conduction_band_bottom_percent": {"Sr 4d": 43, "Ca 3d": 19, "Br 4p": 5, "the rest": 32}, "shares_of_the_highest_filled_state_percent": {"Br 4p": 99, "the rest": 1}, "shares_of_the_lowest_empty_state_percent": {"Sr 4d": 28, "Ca 3d": 13, "Br 4p": 3, "the rest": 56}}, "structure": {"cell": {"a": 9.032, "c": 17.873}, "sites": [["Sr", "9d", 0.5, 0, 0.5], ["Ca", "3b", 0, 0, 0.5], ["Br", "6c", 0, 0, 0.2519], ["Br", "18h", 0.16, 0.84, 0.585]], "relaxed_in": "r²SCAN+rVV10", "starting_structure": "a calculated one from the Alexandria database"}, "ground_state": {"method": "r²SCAN+rVV10", "program": "our DFT code", "energy_above_hull_meV_per_atom": 47, "magnetic_order": "none"}, "run_times": {"this_property": ["Our DFT code, r²SCAN+rVV10 single point with density of states, 2 runs (12 atoms, 4×4×4 k-mesh, 8×8×8 k-mesh for the density of states): 26 to 31 s each on 16 vCPUs (Intel Xeon).", "Of these, the runs added for the analysis of the shells (methods run: r²SCAN+rVV10) used 6.9 vCPU-minutes.", "Of these, the runs added for the analysis of the band edges (methods run: r²SCAN+rVV10) used 8.3 vCPU-minutes.", "A calculation may also rest on runs that weren't added for it."]}}